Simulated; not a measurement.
{"formula": "C24H18N6O2", "space_group": "P-1", "property": "orbital make-up of the electronic states", "method": {"name": "r²SCAN+rVV10, with Löwdin's projections of the states", "program": "our DFT code", "known_error": "In our tests on 61 crystals, our DFT code and VASP agreed within 0.05 eV on a centre and 1 point on a share nine times in ten, but another choice of orbitals often changes a share by 10 to 60% of itself, and typically moves a centre by 0.1 eV, or by 0.3 for an early metal's d and 0.7 for a metal's p."}, "notes": ["Our DFT code projects the states on free atoms' orbitals, made orthogonal by Löwdin's method, and our own script averages over energy, so counts and shares are approximate.", "A shell's centre is the mean energy of the middle 80% of its filled states, over all its element's atoms, and its marks are the means around their 10% and 90% points. Its count includes its share of the bonds, so a formally empty shell has one too.", "Energies are from the valence-band top, and states are counted down to −12 eV. A shell may have gaps between its marks, so its centre is a mean and needn't be a level. Weight in a distant band can pull a mark far out, and the centre too.", "The shares of the highest filled and the lowest empty state are means over any states that are degenerate with them. Those within 0.3 eV can differ, since a flatter band nearby can outweigh that state.", "The rest of the states lies in shells that aren't named, such as most elements' outer s, or in no orbital, as between the atoms."], "caution": "Some of these results are doubtful; see the notes after them.", "structure": {"cell": {"a": 5.425, "b": 6.58, "c": 13.503, "alpha": 81.55, "beta": 80.84, "gamma": 72.37}, "sites": [["C", "2i", 0.0298, 0.1921, 0.0721], ["C", "2i", 0.0606, 0.4631, 0.8162], ["C", "2i", 0.0953, 0.2839, 0.7549], ["C", "2i", 0.1776, 0.3778, 0.1808], ["C", "2i", 0.2075, 0.646, 0.9273], ["C", "2i", 0.2234, 0.2064, 0.1254], ["C", "2i", 0.2226, 0.2059, 0.4438], ["C", "2i", 0.2521, 0.4752, 0.8718], ["C", "2i", 0.301, 0.8546, 0.6679], ["C", "2i", 0.3187, 0.028, 0.391], ["C", "2i", 0.3731, 0.3453, 0.4388], ["C", "2i", 0.4371, 0.005, 0.666], ["H", "2i", 0.0329, 0.2369, 0.488], ["H", "2i", 0.1133, 0.8724, 0.7126], ["H", "2i", 0.2073, 0.9163, 0.3913], ["H", "2i", 0.3241, 0.3905, 0.2235], ["H", "2i", 0.306, 0.4836, 0.4815], ["H", "2i", 0.3522, 0.6567, 0.9713], ["H", "2i", 0.4073, 0.0811, 0.1222], ["H", "2i", 0.4354, 0.3488, 0.8733], ["H", "2i", 0.4847, 0.2547, 0.7276], ["O", "2i", 0.0922, 0.7657, 0.2641], ["N", "2i", 0.0936, 0.0114, 0.0187], ["N", "2i", 0.348, 0.1814, 0.7222], ["N", "2i", 0.3942, 0.6834, 0.6163]], "relaxed_in": "r²SCAN+rVV10", "starting_structure": "a measured one from the Crystallography Open Database"}, "values": {"filled_shells": {"C 2p": {"electrons_per_atom": 2.7, "centre_eV": -5.06, "lower_mark_eV": -9.8, "upper_mark_eV": -1.1}, "H 1s": {"electrons_per_atom": 0.7, "centre_eV": -6.14, "lower_mark_eV": -10.2, "upper_mark_eV": -3.3}, "O 2p": {"electrons_per_atom": 4.7, "centre_eV": -3.23, "lower_mark_eV": -6.7, "upper_mark_eV": -0.9}, "N 2p": {"electrons_per_atom": 3.5, "centre_eV": -4.6, "lower_mark_eV": -10.0, "upper_mark_eV": -0.4}}, "shares_within_0.3_eV_of_the_valence_band_top_percent": {"N 2p": 43, "C 2p": 42, "O 2p": 4, "H 1s": 1, "the rest": 9}, "shares_within_0.3_eV_of_the_conduction_band_bottom_percent": {"C 2p": 50, "N 2p": 44, "O 2p": 4, "the rest": 2}, "shares_of_the_highest_filled_state_percent": {"C 2p": 61, "N 2p": 28, "O 2p": 7, "H 1s": 1, "the rest": 3}, "shares_of_the_lowest_empty_state_percent": {"C 2p": 52, "N 2p": 43, "O 2p": 3, "the rest": 3}}, "ground_state": {"method": "r²SCAN+rVV10", "program": "our DFT code", "energy_above_hull_meV_per_atom": 236, "magnetic_order": "none"}, "notes_on_the_results": {"notes": ["What a shell has below the lowest energy that is counted, as in the 2s bands of N, O and F, is left out, so its count can be short. That limit may run through a band here, so the marks and centres of H 1s and N 2p may depend on it.", "The remaining notes are on the crystal's structure and ground state.", "Its volume ends 6% smaller than in the measured structure from which it began. The calculation leaves out thermal and zero-point expansion.", "In our tests on crystals of molecules, so narrow a gap in r²SCAN+rVV10 was typically 25 to 40% narrower than HSE06's, which may itself be too narrow."]}, "run_times": {"this_property": ["Our DFT code, r²SCAN+rVV10 single point with density of states (50 atoms, 60 k-points, 495-point k-mesh for the density of states): 98 s on 16 vCPUs (AMD EPYC)."]}}